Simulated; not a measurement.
{"material": "amorphous Si₇₉Al₂₁ oxynitride with 13% N", "family": "silicate glasses and oxynitrides", "design": {"base": "Si", "second": "Al", "second_percent": 21, "third": null, "third_percent": 0, "fourth": null, "fourth_percent": 0, "nitrogen": 13}, "nominal_atomic_percent": {"Al": 7.56, "N": 8.32, "O": 55.7, "Si": 28.42}, "method": "One cell of this glass, which learned potentials quenched from the melt and DFT then relaxed. One cell's values scatter about the glass's. Springs kept the hot anions from pairing. So fast a quench leaves more disorder than a real glass has, and the composition may really crystallise or unmix. VASP then calculated the cells in r²SCAN+rVV10 at one k-point, without spin. A cell counts as relaxed if no force is over 0.15 eV/Å. A learned potential proposes how the ions follow a strain or a field, and directions in which it slides are pinned. That can leave one cell's modulus a fifth too high. The moduli are Voigt's averages, an upper bound. Neighbours are counted within 1.32 times the cation's usual distance to its three nearest anions, and their means are over the cations. The mean bond length averages each kind of bond's median. The formation energy is from the elements' crystals and molecules, whose runs had their own cutoff and k-meshes, with no correction. The electrons' responses are plain r²SCAN's. The spectrum is of independent electrons on a finer mesh, with the empty bands raised by HSE06's shift. Tauc's line is fitted where α is 30,000 to 200,000 per cm, and no gap is given where it ends well below the cells' lowest transitions. The index is at 633 nm, from ε∞ in a finite field, with that spectrum's dispersion.", "check_against_measurements": {"summary": "Against measurements on dense films and bulk glasses of oxides and oxynitrides, this method's mean error, and its root-mean-square error in a change, were: density 1% low and 5% (45 cases); Young's modulus 18% low and 21% (29 cases); index 1% high and 3% (34 cases); dielectric constant κ 3% low and 37% (76 cases); Tauc gap 13% low and 23% (31 cases, and 1 with no value). Over amorphous materials of all sorts, they were 1% high and 2% for 50 bond lengths, and 1% high and 13% for 53 coordination numbers. No formation energy or thermal conductivity was compared.", "properties": {"density": {"bar": "met", "least_change_taken_as_resolved": "12%"}, "Young's modulus": {"bar": "missed, with an error in a change of 21% (23% among films), against a bar of 11% and 64% for predicting no change", "least_change_taken_as_resolved": "26%"}, "refractive index": {"bar": "missed, with an error in a change of 4.1% among films, against a bar of 3.5% and 19% for predicting no change", "least_change_taken_as_resolved": "7%"}, "dielectric constant κ": {"bar": "missed, with an error in a change of 37% (45% among films), against a bar of 15% and 90% for predicting no change", "least_change_taken_as_resolved": "45%"}, "Tauc gap": {"bar": "missed, with an error in a change of 23%, against a bar of 9% and 39% for predicting no change", "least_change_taken_as_resolved": "26%"}, "mean bond length": {"bar": "missed, with an error in a change of 2.7% among films, against a bar of 2% and 22% for predicting no change", "least_change_taken_as_resolved": "4%"}, "mean coordination number": {"bar": "missed, with an error in a change of 13% (15% among films), against a bar of 10% and 69% for predicting no change", "least_change_taken_as_resolved": "17%"}}}, "atoms_in_the_cell": {"Al": 8, "N": 8, "O": 56, "Si": 28}, "density_g_per_cm3": 2.625, "youngs_modulus_gpa": 101.531, "mean_coordination": 3.972, "mean_bond_length_angstrom": 1.677, "formation_energy_ev_per_atom": -2.719, "static_dielectric_constant": 5.471, "refractive_index": 1.602, "tauc_gap_ev": 5.947, "bulk_modulus_gpa": 65.262, "shear_modulus_gpa": 40.916, "electronic_dielectric_constant": 2.531, "hse06_gap_between_levels_at_gamma_ev": 4.488, "failures": [], "structure_from_the_learned_potential": {"cubic_cell_side_angstrom": 10.837, "positions_angstrom": {"Al": [[5.023, 9.86, 9.691], [1.226, 5.562, 1.61], [7.632, 10.753, 9.402], [2.325, 2.704, 8.321], [2.746, 8.54, 9.228], [5.556, 2.056, 9.14], [1.391, 8.445, 3.156], [9.048, 5.602, 2.186]], "N": [[10.704, 5.717, 2.809], [5.211, 2.279, 0.166], [1.624, 7.065, 4.447], [4.398, 6.348, 1.042], [0.536, 4.207, 5.172], [1.435, 0.662, 1.207], [2.169, 2.193, 6.523], [9.266, 3.352, 9.79]], "O": [[6.879, 2.982, 8.473], [1.802, 9.956, 9.617], [6.533, 7.036, 10.355], [1.934, 10.119, 3.453], [7.581, 5.634, 3.065], [6.073, 9.392, 6.489], [9.906, 10.297, 0.543], [4.166, 9.046, 8.227], [1.987, 7.02, 9.164], [3.793, 0.224, 10.696], [0.123, 7.875, 10.684], [10.659, 8.706, 2.415], [9.993, 10.183, 6.613], [7.966, 1.16, 10.527], [2.613, 4.368, 8.52], [4.163, 6.198, 3.846], [1.677, 1.763, 9.636], [5.956, 0.331, 8.864], [4.884, 2.01, 5.749], [8.646, 8.065, 0.8], [8.959, 5.411, 0.505], [3.318, 3.827, 4.771], [7.397, 6.049, 5.659], [3.928, 8.563, 10.599], [7.982, 8.483, 4.763], [6.048, 4.06, 4.679], [3.911, 8.248, 5.517], [0.636, 4.779, 0.175], [9.828, 2.053, 1.301], [0.127, 8.261, 8.061], [1.643, 1.942, 3.811], [4.07, 8.896, 2.356], [4.52, 6.126, 8.949], [3.988, 1.854, 8.234], [4.789, 4.331, 6.986], [8.877, 9.678, 8.944], [2.079, 7.496, 1.669], [8.684, 1.316, 7.819], [7.838, 0.231, 5.498], [10.276, 5.883, 9.034], [6.476, 8.347, 1.907], [9.23, 3.786, 7.134], [5.948, 9.947, 4.003], [3.657, 10.667, 6.351], [6.657, 9.483, 10.364], [5.748, 10.826, 1.592], [8.678, 3.92, 4.604], [7.522, 3.213, 1.289], [3.119, 6.137, 6.545], [2.599, 4.738, 2.234], [9.915, 6.57, 5.245], [8.602, 7.885, 7.137], [9.973, 1.845, 5.577], [5.956, 4.62, 10.542], [5.181, 4.119, 2.231], [3.67, 1.199, 2.374]], "Si": [[9.603, 9.024, 7.7], [9.143, 0.695, 6.35], [8.507, 7.223, 5.678], [7.013, 9.71, 5.192], [8.568, 2.495, 0.277], [7.107, 8.2, 0.432], [0.389, 7.173, 9.226], [3.612, 7.822, 1.213], [10.112, 8.69, 0.927], [4.634, 1.038, 1.09], [4.462, 9.298, 6.589], [5.966, 3.579, 0.925], [5.262, 6.045, 10.4], [3.676, 1.401, 6.638], [4.076, 5.307, 2.432], [10.646, 0.74, 1.053], [10.033, 4.847, 10.284], [9.844, 3.485, 5.638], [1.874, 3.05, 5.05], [3.715, 5.273, 7.792], [8.475, 2.926, 8.299], [5.565, 9.511, 2.526], [7.39, 4.916, 4.492], [0.338, 5.881, 4.433], [4.771, 3.623, 5.527], [3.195, 6.837, 5.067], [2.141, 0.453, 10.42], [2.173, 0.743, 2.844]]}}, "structure_relaxed_by_dft": {"cubic_cell_side_angstrom": 10.834, "positions_angstrom": {"Al": [[5.022, 9.856, 9.693], [1.226, 5.577, 1.607], [7.63, 10.752, 9.408], [2.319, 2.699, 8.321], [2.747, 8.528, 9.226], [5.553, 2.051, 9.135], [1.388, 8.44, 3.154], [9.039, 5.623, 2.171]], "N": [[10.693, 5.723, 2.8], [5.21, 2.272, 0.165], [1.626, 7.062, 4.443], [4.397, 6.343, 1.041], [0.533, 4.206, 5.167], [1.445, 0.671, 1.206], [2.171, 2.198, 6.522], [9.267, 3.347, 9.79]], "O": [[6.873, 2.979, 8.472], [1.8, 9.934, 9.629], [6.538, 7.033, 10.353], [1.936, 10.112, 3.452], [7.577, 5.647, 3.058], [6.079, 9.38, 6.495], [9.924, 10.299, 0.524], [4.167, 9.041, 8.227], [1.989, 7.007, 9.16], [3.794, 0.217, 10.694], [0.111, 7.858, 10.674], [10.663, 8.715, 2.409], [9.992, 10.184, 6.617], [7.967, 1.155, 10.535], [2.615, 4.364, 8.516], [4.166, 6.198, 3.846], [1.665, 1.744, 9.621], [5.959, 0.329, 8.865], [4.88, 2.012, 5.746], [8.642, 8.074, 0.81], [8.951, 5.422, 0.492], [3.315, 3.83, 4.764], [7.392, 6.053, 5.661], [3.931, 8.551, 10.594], [7.989, 8.487, 4.762], [6.041, 4.07, 4.672], [3.917, 8.246, 5.513], [0.637, 4.795, 0.17], [9.823, 2.056, 1.313], [0.135, 8.259, 8.056], [1.645, 1.943, 3.812], [4.058, 8.891, 2.358], [4.522, 6.131, 8.943], [3.987, 1.858, 8.237], [4.79, 4.34, 6.979], [8.868, 9.674, 8.946], [2.071, 7.476, 1.667], [8.681, 1.314, 7.825], [7.836, 0.235, 5.499], [10.271, 5.872, 9.013], [6.466, 8.335, 1.912], [9.23, 3.783, 7.132], [5.943, 9.942, 4.007], [3.667, 10.664, 6.356], [6.654, 9.482, 10.369], [5.747, 10.813, 1.593], [8.673, 3.93, 4.606], [7.518, 3.216, 1.293], [3.11, 6.14, 6.543], [2.587, 4.744, 2.245], [9.912, 6.569, 5.242], [8.604, 7.883, 7.139], [9.967, 1.847, 5.569], [5.951, 4.614, 10.535], [5.174, 4.114, 2.228], [3.681, 1.196, 2.384]], "Si": [[9.605, 9.024, 7.703], [9.142, 0.7, 6.354], [8.508, 7.224, 5.679], [7.012, 9.709, 5.193], [8.568, 2.494, 0.286], [7.106, 8.197, 0.437], [0.39, 7.16, 9.218], [3.605, 7.813, 1.211], [10.113, 8.692, 0.921], [4.634, 1.033, 1.092], [4.465, 9.291, 6.592], [5.962, 3.574, 0.923], [5.264, 6.044, 10.395], [3.674, 1.402, 6.64], [4.07, 5.302, 2.433], [10.651, 0.748, 1.053], [10.029, 4.847, 10.273], [9.844, 3.489, 5.633], [1.869, 3.049, 5.05], [3.711, 5.279, 7.788], [8.472, 2.928, 8.3], [5.557, 9.502, 2.53], [7.383, 4.924, 4.486], [0.337, 5.882, 4.419], [4.767, 3.626, 5.52], [3.191, 6.839, 5.064], [2.14, 0.444, 10.418], [2.181, 0.744, 2.849]]}}, "run_times": ["melt and quench on the learned potential PET-MAD-S 1.6 (with VASP's single points, to correct its pressure), 6 runs (100 to 103 atoms): 3,552 to 3,865 s each on 4 vCPUs (Intel Xeon).", "r²SCAN+rVV10 relaxation in VASP, 6 runs (100 to 103 atoms): 175 to 692 s each on 16 vCPUs (AMD EPYC, Intel Xeon).", "r²SCAN response to a field in VASP, 4 runs (100 atoms): 457 to 1,294 s each on 16 vCPUs (AMD EPYC, Intel Xeon).", "r²SCAN+rVV10 force constants in VASP, 4 runs (100 atoms): 370 to 592 s each on 16 vCPUs (AMD EPYC, Intel Xeon).", "r²SCAN+rVV10 elastic constants in VASP, 6 runs (100 to 103 atoms): 572 to 1,142 s each on 16 vCPUs (AMD EPYC, Intel Xeon).", "HSE06 levels in VASP, 4 runs (100 atoms): 96 to 172 s each on 16 vCPUs (AMD EPYC, Intel Xeon).", "r²SCAN optical spectrum in VASP, 4 runs (100 atoms): 391 to 575 s each on 16 vCPUs (AMD EPYC, Intel Xeon)."]}